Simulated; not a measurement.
{"series": "Capture at the levels of Si_C–v_C in 4H-SiC", "what_changes": "the charge", "about": "These values are gathered from the members' own records, and the series may have further members that aren't given here. A pair of members is compared in the methods that have both. The methods disagree on it if two put it in opposite orders, each by more than any stated margin, and it's otherwise too close to tell if one is within that margin. Signs are counted likewise. A percentage is null where the mean size is within the margin. Agreement between methods doesn't show that they're right.", "quantities": [{"quantity": "the level above the valence band, in eV", "methods_and_checks": ["DFT, in supercells of 120 to 224 sites, with the screened hybrid HSE06, r²SCAN with 1/ε∞ of exact exchange (DD-r²SCAN), the middle-range hybrid HISS and plain r²SCAN. Each has its own band edges and its own curves, along the line between the two charges' minima. A small v is a vacancy. HSE06's levels passed their lab check, missing 55 measured ones, mostly in Si, Ge and GaN, by 0.13 eV on average (10% of the gap), while HISS's and r²SCAN's failed it. HSE06's differences within a host missed by 0.14 eV, nearly their own mean size, its only three in oxides were about 0.4 eV too shallow, and no gate oxide or silicon nitride was checked."], "members": [{"member": "(+2/+1)", "note": "It lies on the quasi-cubic site of C and the quasi-cubic site of C.", "HSE06": 1.22, "DD-r²SCAN": 1.31, "HISS": 1.56, "r²SCAN": 0.79}, {"member": "(+1/0)", "note": "It lies on the hexagonal site of C and the quasi-cubic site of C. Its own record has further notes.", "HSE06": 1.26, "DD-r²SCAN": 1.48, "HISS": 1.58, "r²SCAN": 0.98}, {"member": "(0/-1)", "note": "It lies on the hexagonal site of C and the quasi-cubic site of C.", "HSE06": 2.75, "DD-r²SCAN": 2.83, "HISS": 3.13, "r²SCAN": 2.28}], "agreement": {"margin": 0.03, "all methods": {"on_each_member's_sign": {"agree": 3, "disagree": 0}, "on_each_pair's_order": {"disagree": 0}}, "DD-r²SCAN against HSE06": {"on_each_member's_sign": {"agree": 3, "disagree": 0}, "on_each_pair's_order": {"agree": 3, "disagree": 0}, "mean_difference": 0.13, "mean_absolute_difference_as_percent_of_the_mean_size": 7.5, "mean_absolute_difference_in_changes_between_members_as_percent_of_their_mean_size": 9.2}, "HISS against HSE06": {"on_each_member's_sign": {"agree": 3, "disagree": 0}, "on_each_pair's_order": {"disagree": 0}, "mean_difference": 0.347, "mean_absolute_difference_as_percent_of_the_mean_size": 19.9, "mean_absolute_difference_in_changes_between_members_as_percent_of_their_mean_size": 3.9}, "r²SCAN against HSE06": {"on_each_member's_sign": {"agree": 3, "disagree": 0}, "on_each_pair's_order": {"agree": 3, "disagree": 0}, "mean_difference": -0.393, "mean_absolute_difference_as_percent_of_the_mean_size": 22.6, "mean_absolute_difference_in_changes_between_members_as_percent_of_their_mean_size": 12.4}}}, {"quantity": "the mean of the two charges' relaxation energies, in eV", "methods_and_checks": ["DFT, in supercells of 120 to 224 sites, with the screened hybrid HSE06, r²SCAN with 1/ε∞ of exact exchange (DD-r²SCAN), the middle-range hybrid HISS and plain r²SCAN. Each has its own band edges and its own curves, along the line between the two charges' minima. A small v is a vacancy. These missed their lab check: 20 in HSE06, mostly in GaN, were too large by 0.17 eV on average (53% of their mean), as an offset and not a factor, though changes within a host were good to 28%."], "members": [{"member": "(+2/+1)", "note": "It lies on the quasi-cubic site of C and the quasi-cubic site of C.", "HSE06": 0.54, "DD-r²SCAN": 0.54, "HISS": 0.61, "r²SCAN": 0.47}, {"member": "(+1/0)", "note": "It lies on the hexagonal site of C and the quasi-cubic site of C. Its own record has further notes.", "HSE06": 0.57, "DD-r²SCAN": 0.59, "HISS": 0.67, "r²SCAN": 0.51}, {"member": "(0/-1)", "note": "It lies on the hexagonal site of C and the quasi-cubic site of C.", "HSE06": 0.51, "DD-r²SCAN": 0.54, "HISS": 0.57, "r²SCAN": 0.5}], "agreement": {"margin": 0.03, "all methods": {"on_each_member's_sign": {"agree": 3, "disagree": 0}, "on_each_pair's_order": {"agree": 0, "disagree": 0, "too_close_to_tell": 3}}, "DD-r²SCAN against HSE06": {"on_each_member's_sign": {"agree": 3, "disagree": 0}, "on_each_pair's_order": {"disagree": 0}, "mean_difference": 0.0167, "mean_absolute_difference_as_percent_of_the_mean_size": 3.1, "mean_absolute_difference_in_changes_between_members_as_percent_of_their_mean_size": 50.0}, "HISS against HSE06": {"on_each_member's_sign": {"agree": 3, "disagree": 0}, "on_each_pair's_order": {"disagree": 0}, "mean_difference": 0.0767, "mean_absolute_difference_as_percent_of_the_mean_size": 14.2, "mean_absolute_difference_in_changes_between_members_as_percent_of_their_mean_size": 66.7}, "r²SCAN against HSE06": {"on_each_member's_sign": {"agree": 3, "disagree": 0}, "on_each_pair's_order": {"agree": 0, "disagree": 0, "too_close_to_tell": 3}, "mean_difference": -0.0467, "mean_absolute_difference_as_percent_of_the_mean_size": 8.6, "mean_absolute_difference_in_changes_between_members_as_percent_of_their_mean_size": 100.0}}}, {"quantity": "the classical barrier to capturing an electron, in eV, where the level is in the gap and the curves give one under 2.5", "methods_and_checks": ["DFT, in supercells of 120 to 224 sites, with the screened hybrid HSE06, r²SCAN with 1/ε∞ of exact exchange (DD-r²SCAN), the middle-range hybrid HISS and plain r²SCAN. Each has its own band edges and its own curves, along the line between the two charges' minima. A small v is a vacancy. These missed their lab check: half of 16 in HSE06 were 0.12 to 2.3 eV where the measured activation energy is under 0.09, so a high one doesn't show that the real capture is slow."], "members": [{"member": "(+2/+1)", "note": "It lies on the quasi-cubic site of C and the quasi-cubic site of C. HSE06's is 1.1 to 1.7, by where the extension begins. r²SCAN's rests on an extended curve."}, {"member": "(+1/0)", "note": "It lies on the hexagonal site of C and the quasi-cubic site of C. Its own record has further notes."}, {"member": "(0/-1)", "note": "It lies on the hexagonal site of C and the quasi-cubic site of C. DD-r²SCAN's rests on an extended curve.", "HSE06": 0.01, "DD-r²SCAN": 0.01, "HISS": 0.0, "r²SCAN": 0.01}]}, {"quantity": "the classical barrier to capturing a hole, in eV, where the level is in the gap and the curves give one under 2.5", "methods_and_checks": ["DFT, in supercells of 120 to 224 sites, with the screened hybrid HSE06, r²SCAN with 1/ε∞ of exact exchange (DD-r²SCAN), the middle-range hybrid HISS and plain r²SCAN. Each has its own band edges and its own curves, along the line between the two charges' minima. A small v is a vacancy. These missed their lab check: half of 16 in HSE06 were 0.12 to 2.3 eV where the measured activation energy is under 0.09, so a high one doesn't show that the real capture is slow."], "members": [{"member": "(+2/+1)", "note": "It lies on the quasi-cubic site of C and the quasi-cubic site of C.", "r²SCAN": 0.08}, {"member": "(+1/0)", "note": "It lies on the hexagonal site of C and the quasi-cubic site of C. Its own record has further notes. HSE06's, DD-r²SCAN's and HISS's rest on an extended curve."}, {"member": "(0/-1)", "note": "It lies on the hexagonal site of C and the quasi-cubic site of C. HSE06's rests on an extended curve."}]}]}